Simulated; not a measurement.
{"formula": "LaRh2Sn2", "space_group": "P4/nmm", "property": "Mössbauer parameters", "of": {"nucleus": "119Sn"}, "method": {"name": "r²SCAN", "program": "dft", "known_error": "In our tests its isomer shifts missed 27 measured ones by 0.12 mm/s on average, and its splittings were typically a quarter off, and too large for tin(II)."}, "notes": ["The parameters are for atoms at rest. Velocities are for the γ ray of 23.87 keV. The splitting has the sign of eQVzz, for the excited level's tabulated quadrupole moment Q of −132 mb (Stone, IAEA, INDC(NDS)-0833, 2021). A site's number counts its element's sites in the structure's order.", "The isomer shift is against CaSnO₃ or SnO₂, from the density at the nucleus by a straight line that is fitted to the measured shifts of 27 sites. How well it ranks similar crystals hasn't been tested.", "Spin–orbit coupling is left out, which can move the gradients at and beside Sn. In our tests it moved some heavy elements' by next to nothing, and Bi's in Bi₂Se₃ by over half."], "values": {"sites": {"Sn1": {"isomer_shift_mm_per_s": 1.65, "quadrupole_splitting_mm_per_s": 0.82, "Vzz_1e21_V_per_m2": -9.85, "asymmetry": 0, "Vzz_axis": "along c"}, "Sn2": {"isomer_shift_mm_per_s": 1.67, "quadrupole_splitting_mm_per_s": 0.57, "Vzz_1e21_V_per_m2": -6.83, "asymmetry": 0, "Vzz_axis": "along c (towards a neighbouring Rh)"}}, "mean_isomer_shift_mm_per_s": 1.66}, "structure": {"origin_choice": 2, "cell": {"a": 4.511, "c": 10.726}, "sites": [["La", "2c", 0.25, 0.25, 0.2497], ["Rh", "2a", 0.75, 0.25, 0], ["Rh", "2c", 0.25, 0.25, 0.6313], ["Sn", "2b", 0.75, 0.25, 0.5], ["Sn", "2c", 0.25, 0.25, 0.8727]], "relaxed_in": "r²SCAN", "starting_structure": "a calculated one from the Open Quantum Materials Database"}, "ground_state": {"method": "r²SCAN", "program": "dft", "energy_above_hull_meV_per_atom": 0, "magnetic_order": "none"}, "notes_on_the_results": {"notes": ["By Löwdin's projections, Sn1's valence shell holds 1.32 s and 2.72 p electrons, of which the p orbital along the axis of Vzz holds 1.01 electrons, and the two across it 0.86 each on average; Sn2's valence shell holds 1.35 s and 2.80 p electrons, of which the p orbital along the axis of Vzz holds 0.96 electrons, and the two across it 0.92 each on average. These counts move charge from anions to cations, so they compare only between sites with like neighbours, and to about 0.03 electron. In our tests an imbalance of under 0.2 electron followed the gradient poorly. In a few test crystals an s electron was worth about +3.6 mm/s of shift, and a p electron −0.4."]}, "run_times": {"this_property": ["r²SCAN single point with electric field gradients (10 atoms, 1,800 k-points): 20 s on 16 vCPUs (AMD EPYC).", "r²SCAN single point with electric field gradients (10 atoms, 800 k-points): 38 s on 4 vCPUs (AMD EPYC).", "r²SCAN single point (10 atoms, 384 k-points): 32 s on 4 vCPUs (AMD EPYC).", "Together these used 10 vCPU-minutes."]}}